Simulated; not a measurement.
{"formula": "Ba2YBiO6", "space_group": "Fm-3m", "property": "infrared spectrum", "method": {"name": "r²SCAN, from the harmonic vibrations at Γ and the Born charges", "program": "dft", "known_error": "In our tests of r²SCAN on 200 measured infrared and Raman lines of 41 crystals, half of the frequencies were within 1.6% and nine in ten within 7%, soft ones worst, but no intensity was compared with a measurement."}, "notes": ["By symmetry, the optical modes are A1g + Eg + 2T2g, seen in Raman spectra alone; 4T1u, seen in infrared spectra alone; and T1g + T2u, seen in neither.", "The lines are at their harmonic, transverse frequencies, and a negative one is imaginary. Stability away from Γ wasn't calculated. Intensities are areas, averaged over directions and for a mole of the formula as it's written. A relative one has the largest as 100, and is null where symmetry forbids the line. Only the main shares of the kinetic energy are given. A line with no motion named may still stretch bonds.", "The values leave out spin–orbit coupling.", "The remaining notes are on the crystal's structure and ground state.", "A real form can lie above another if it is made at high pressure or temperature. DFT can also misrank two forms, as r²SCAN puts rutile above anatase, and hcp Co above bcc.", "The gap in r²SCAN is typically 20 to 30% too narrow, by our tests."], "caution": "Some of these results are doubtful; see the notes after them.", "values": {"infrared_active_lines": 4, "strongest_line_cm-1": null, "as_calculated_for_the_unstable_structure": {"strongest_line_cm-1": 577, "its_intensity_km_per_mol": 3618, "total_intensity_km_per_mol": 8509, "highest_polar_longitudinal_frequency_cm-1": 676, "lines": [{"frequency_cm-1": -103, "symmetry": "T1g", "relative_intensity": null, "raman_active": false, "kinetic_energy": "O 100%"}, {"frequency_cm-1": 80, "symmetry": "T1u", "relative_intensity": 36, "raman_active": false, "kinetic_energy": "Ba 56%, O 23%, Bi 19%"}, {"frequency_cm-1": 83, "symmetry": "T2g", "relative_intensity": null, "raman_active": true, "kinetic_energy": "Ba 98%"}, {"frequency_cm-1": 181, "symmetry": "T2u", "relative_intensity": null, "raman_active": false, "kinetic_energy": "O 100%"}, {"frequency_cm-1": 215, "symmetry": "T1u", "relative_intensity": 83, "raman_active": false, "kinetic_energy": "Y 49%, O 46%"}, {"frequency_cm-1": 252, "symmetry": "T1u", "relative_intensity": 16, "raman_active": false, "kinetic_energy": "Bi 45%, Y 34%, O 21%"}, {"frequency_cm-1": 322, "symmetry": "T2g", "relative_intensity": null, "raman_active": true, "kinetic_energy": "O 98%"}, {"frequency_cm-1": 549, "symmetry": "Eg", "relative_intensity": null, "raman_active": true, "kinetic_energy": "O 100%", "motion": "stretches Bi–O and Y–O"}, {"frequency_cm-1": 577, "symmetry": "T1u", "relative_intensity": 100, "raman_active": false, "kinetic_energy": "O 96%", "motion": "stretches Bi–O and Y–O"}, {"frequency_cm-1": 719, "symmetry": "A1g", "relative_intensity": null, "raman_active": true, "kinetic_energy": "O 100%", "motion": "stretches Bi–O and Y–O"}]}}, "structure": {"cell": {"a": 8.604}, "sites": [["Ba", "8c", 0.25, 0.25, 0.25], ["Y", "4a", 0, 0, 0], ["Bi", "4b", 0.5, 0.5, 0.5], ["O", "24e", 0.2571, 0, 0]], "relaxed_in": "r²SCAN", "starting_structure": "a measured one from the Crystallography Open Database"}, "ground_state": {"method": "r²SCAN", "program": "dft", "energy_above_hull_meV_per_atom": 7, "magnetic_order": "none"}, "notes_on_the_results": {"notes": ["The second strongest line, at 215 cm⁻¹, is 83% as strong as the strongest, so a small error could make them change places. No line or strength counts as a value, since the structure is unstable.", "The Born charges, as means over directions and each element's atoms, are 2.70 for Ba, 4.48 for Y, 4.84 for Bi and −2.45 for O. A flat surface's strongest phonon polariton, at which the permittivity is −1, lies at 655 cm⁻¹.", "An imaginary frequency means that in r²SCAN the crystal would distort along that vibration. Moving the atoms along the vibration at 103i cm⁻¹ would lower the space group to I4/m, R-3 or C2/m, or further, depending on how its components are combined.", "The remaining notes are on the crystal's structure and ground state.", "The crystal lies 7 meV per atom above another structure of this formula, one built by analogy with a form of Ba₂TbBiO₆, in space group C2/m."]}, "run_times": {"this_property": ["r²SCAN DFPT Γ-point phonons, permittivity and Born charges with their ground state (10 atoms, 5×5×5 k-mesh, 5×5×5 k-mesh for the density and further k-points of its own for the field's response): 21 s on 16 vCPUs (AMD EPYC)."]}}